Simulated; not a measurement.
{"formula": "LiRh2Si2", "space_group": "P4/mbm", "property": "Seebeck coefficient against doping and temperature", "of": {"carriers": "holes"}, "method": {"name": "Boltzmann equation at a constant relaxation time, on HSE06's bands with spin–orbit coupling, as our own script fitted them to its levels and r²SCAN's", "program": "The DFT code and BoltzTraP2 26.3.1", "known_error": "In our tests on five undoped semimetals at 300 K, it had the wrong sign in two, and missed the measured coefficients by 8 to 79 μV/K, while it gave another, Fe₂VAl, a false gap of about 1 eV. In later tests with the DFT code on ScAs and WSi₂, whose bands overlap by over 1 eV, it had the right signs, and missed their small coefficients by up to 7 μV/K. Our only test on a doped crystal whose bands overlap by over 0.1 eV in r²SCAN was Cu₃SbSe₄, which is really a semiconductor, and there it missed measured coefficients by up to 370 μV/K."}, "notes": ["Each mass is that of one parabolic band with as many holes and the same conductivity or Seebeck coefficient. Those are of the holes alone, and count the undoped crystal's own among them.", "The values without an axis are for grains of all orientations side by side.", "While one sign of carrier conducts, the coefficient depends on how the relaxation time changes with energy, and not on its length. The second set of values has scattering in proportion to the density of states, which in doped crystals missed measurements by more, nearly always falling short, and sometimes had the wrong sign. Among undoped semimetals it had the measured sign in CoSi, NbP, NbAs, TaAs and ScAs, but on r²SCAN's bands not in Fe₂VAl.", "Doping only moves the Fermi level in the static crystal's bands, which is crude at 10²¹ per cm³. Phonon drag and polarons are left out, and whether the crystal can be so doped or so heated isn't calculated."], "caution": "Some of these results are doubtful; see the notes after them.", "structure": {"cell": {"a": 6.988, "c": 2.737}, "sites": [["Li", "2a", 0, 0, 0], ["Rh", "4h", 0.1496, 0.6496, 0.5], ["Si", "4g", 0.3547, 0.8547, 0]], "relaxed_in": "r²SCAN", "starting_structure": "a calculated one from the Materials Project"}, "values": {"net_doping_per_cm3": [1e+18, 1e+19, 1e+20, 1e+21], "seebeck_coefficient_microvolt_per_K": {"300 K": [1, 1, 1, 2], "600 K": [2, 2, 2, 4], "900 K": [3, 3, 3, 5]}, "seebeck_coefficient_with_scattering_by_density_of_states_microvolt_per_K": {"300 K": [-14, -14, -14, -7], "600 K": [-11, -11, -11, -6], "900 K": [-6, -6, -6, -2]}, "seebeck_coefficient_by_axis_microvolt_per_K": {"a": {"300 K": [1, 1, 2, 3], "600 K": [2, 2, 3, 5], "900 K": [2, 2, 3, 6]}, "c": {"300 K": [1, 1, 1, 1], "600 K": [2, 2, 2, 3], "900 K": [3, 3, 3, 4]}}, "conductivity_over_relaxation_time_1e18_per_ohm_m_s": {"300 K": [420, 420, 420, 420], "600 K": [420, 420, 420, 420], "900 K": [420, 420, 420, 430]}, "conductivity_over_relaxation_time_by_axis_1e18_per_ohm_m_s": {"a": {"300 K": [380, 380, 380, 380], "600 K": [380, 380, 380, 390], "900 K": [390, 390, 390, 390]}, "c": {"300 K": [500, 500, 500, 500], "600 K": [500, 500, 500, 500], "900 K": [500, 500, 500, 510]}}, "undoped_seebeck_coefficient_microvolt_per_K": {"300 K": 1, "600 K": 2, "900 K": 3}, "undoped_seebeck_coefficient_with_scattering_by_density_of_states_microvolt_per_K": {"300 K": -14, "600 K": -11, "900 K": -6}, "undoped_seebeck_coefficient_by_axis_microvolt_per_K": {"a": {"300 K": 1, "600 K": 2, "900 K": 2}, "c": {"300 K": 1, "600 K": 2, "900 K": 3}}, "undoped_conductivity_over_relaxation_time_1e18_per_ohm_m_s": {"300 K": 420, "600 K": 420, "900 K": 420}, "undoped_conductivity_over_relaxation_time_by_axis_1e18_per_ohm_m_s": {"a": {"300 K": 380, "600 K": 380, "900 K": 390}, "c": {"300 K": 500, "600 K": 500, "900 K": 500}}, "undoped_carriers_of_each_sign_per_cm3": {"300 K": 7.5e+21, "600 K": 7.6e+21, "900 K": 7.7e+21}, "fermi_level_below_the_valence_band_top_eV": {"300 K": [1.37, 1.37, 1.37, 1.42], "600 K": [1.36, 1.36, 1.37, 1.42], "900 K": [1.36, 1.36, 1.37, 1.42]}, "conductivity_mass_in_electron_masses": {"300 K": [1.1, 1.1, 1.2, 1.2], "600 K": [1.1, 1.1, 1.1, 1.2], "900 K": [1.1, 1.1, 1.1, 1.1]}, "seebeck_mass_in_electron_masses": {"300 K": [1.2, 1.2, 1.2, 1.4], "600 K": [1.1, 1.1, 1.2, 1.4], "900 K": [1.0, 1.0, 1.1, 1.2]}, "highest_power_factor_over_relaxation_time_1e10_W_per_m_K2_s": {"300 K": 0.2, "600 K": 0.77, "900 K": 1.1}, "doping_at_that_power_factor_per_cm3": {"300 K": 1e+21, "600 K": 1e+21, "900 K": 1e+21}, "seebeck_coefficient_at_that_power_factor_microvolt_per_K": {"300 K": 2, "600 K": 4, "900 K": 5}, "overlap_of_these_bands_eV": 3.54}, "ground_state": {"method": "r²SCAN", "program": "dft", "energy_above_hull_meV_per_atom": 2, "magnetic_order": "none"}, "notes_on_the_results": {"notes": ["The bands are r²SCAN's, corrected by a fit to HSE06's own levels at 87 k-points. Near the edges the fit misses a point that is left out of it by about 16 meV, on average.", "The bands have an overlap of 3.54 eV, against an overlap of 2.96 eV in r²SCAN with spin–orbit coupling. A narrow gap or an overlap can change much with the method, and these results with it. HSE06 was made self-consistent on a thin k-mesh, which can widen a narrow gap by about 0.05 eV.", "Within 0.3 eV of their top, the valence bands have maxima at a point near k = (0.5, 0.5, 0.31) (2 valleys). Here k is in the reciprocal axes of the conventional cell. Valleys with a barrier of under 15 meV between them count as one.", "BoltzTraP2 interpolated the bands from 739 k-points that symmetry leaves distinct, and misses further points in and around the overlap by about 10 meV.", "If the real crystal has a gap, even HSE06 may leave it too narrow or closed, since the structure was relaxed without one, which can move the bonds that set it.", "The undoped crystal's own electrons and holes change the coefficient by 10 μV/K or more up to 10²¹ per cm³ at 300 K, up to 10²¹ at 600 K and up to 10²¹ at 900 K, and the second set's often at heavier doping and lower temperature too. Those values hang on the overlap, and on giving electrons and holes the same relaxation time.", "The undoped values hang on the overlap, and the coefficient above all on the assumption that electrons and holes have the same relaxation time. At 300, 600 and 900 K the two sets disagree even in its sign, so the bands alone don't settle it.", "The highest power factor is sought among the dopings of 10¹⁷ to 10²¹ per cm³ that give the coefficient the carriers' own sign, and leave the Fermi level within 0.5 eV of the overlap. At 300, 600 and 900 K it is still rising at one of those limits. At 300, 600 and 900 K its coefficient is under 100 μV/K in size, so the carriers' own conduction of heat would leave a poor thermoelectric."]}, "run_times": {"this_property": ["r²SCAN+SOC single point with band energies, 10 runs (10 atoms, 400 k-points): from 8 s (bands at 11 k-points) to 35 s (bands at 123 k-points) on 16 vCPUs (Intel Xeon), summing to 3.7 min.", "Gaussian-process model of a hybrid's correction to the bands, 5 runs: 2 s each on 4 vCPUs (AMD EPYC), summing to 10 s.", "HSE06+SOC single point with band energies, 4 runs (10 atoms, 32 k-points, light settings): from 71 s to 97 s (both of those: bands at 18 k-points) on 16 vCPUs (Intel Xeon), summing to 5.4 min.", "BoltzTraP2, band interpolation and Boltzmann transport (10 atoms, 19 bands, 739 irreducible k-points): 24 s on 4 vCPUs (AMD EPYC).", "BoltzTraP2, band interpolation and search for valleys (10 atoms, 19 bands, 739 irreducible k-points): 17 s on 4 vCPUs (AMD EPYC).", "Together these used 2.5 vCPU-hours."]}}